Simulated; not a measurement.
{"formula": "KMo3O9", "space_group": "C2/m", "property": "relaxed structure and ground state", "method": {"name": "SCAN", "program": "VASP 6.6.1", "in_general": "The crystal is relaxed with density functional theory in VASP, a plane-wave PAW code, using SCAN, a meta-GGA functional, with spin. DFT starts from a learned potential's guess (PET-MAD or PET-OMat) where that lies near the starting structure, and from the starting structure too where the guess goes far. A few collinear magnetic orders are tried wherever a moment survives, and the relaxation keeps the starting symmetry unless such an order lowers it. All this is at 0 K, for perfectly ordered crystals, without zero-point energy, spin–orbit coupling, a Hubbard U or long-range dispersion forces. VASP gives the energies, forces and stresses, and our own optimiser moves the atoms and the cell, with the stress corrected for the finite cutoff."}, "values": {"volume_Å3_per_atom": 13.52, "density_g_per_cm3": 4.45, "formation_energy_eV_per_atom": -2.172, "band_gap_eV": 0.74, "least_direct_gap_eV": 0.77, "magnetic_order": "none"}, "structure": {"cell": {"a": 14.402, "b": 7.654, "c": 6.384, "beta": 92.62}, "sites": [["K", "4i", 0.1877, 0, 0.8387], ["Mo", "4i", 0.3755, 0, 0.3609], ["Mo", "8j", 0.0605, 0.2401, 0.2671], ["O", "4g", 0, 0.2403, 0], ["O", "4i", 0.0387, 0, 0.2956], ["O", "4i", 0.2738, 0, 0.4856], ["O", "4i", 0.3459, 0, 0.1005], ["O", "4i", 0.4612, 0, 0.6953], ["O", "8j", 0.0834, 0.2632, 0.5878], ["O", "8j", 0.1721, 0.2381, 0.2014]], "relaxed_in": "SCAN", "starting_structure": "a measured one from the Crystallography Open Database", "before_relaxation": {"space_group": "C2/m", "cell": {"a": 14.299, "b": 7.737, "c": 6.394, "beta": 92.62}, "sites": [["K", "4i", 0.183, 0, 0.8351], ["Mo", "4i", 0.377, 0, 0.3594], ["Mo", "8j", 0.0601, 0.2396, 0.269], ["O", "4g", 0, 0.2415, 0], ["O", "4i", 0.0401, 0, 0.2951], ["O", "4i", 0.2739, 0, 0.4824], ["O", "4i", 0.3473, 0, 0.0967], ["O", "4i", 0.4615, 0, 0.6897], ["O", "8j", 0.0835, 0.2622, 0.5911], ["O", "8j", 0.1726, 0.2412, 0.2037]]}}, "measured": ["Measured at an unlisted temperature: a = 14.299 Å, b = 7.737 Å, c = 6.394 Å and β = 92.62° (Zeitschrift für Naturforschung B 32, 365, 1977; COD 7221173). The relaxed volume is 0.5% smaller. In the measured cell, the relaxed fractional coordinates put every atom within 0.07 Å of its measured place."], "notes_on_the_results": {"notes": ["Relaxed KMo₃O₉: space group C2/m, 26 atoms in the primitive cell, 13.52 Å³ per atom, 4.45 g/cm³", "Neighbours: K has 9 O (8 at 2.62 to 2.96 and 1 at 3.33 Å) [2 more O at 3.47 Å]. Mo1 has 6 O (2 at 1.70, 2 at 1.93 and 2 at 2.40 to 2.42 Å, the nearest two 106° apart) [MoO₆ octahedron, uneven bonds, angles 71 to 106°]. Mo2 has 6 O (5 at 1.68 to 2.07 and 1 at 2.32 Å) [MoO₆ octahedron, uneven bonds, angles 73 to 101°]. O1 has 2 Mo at 1.88 Å (180° apart). O2 has 2 Mo at 1.87 Å (157° apart) and 1 K at 3.33 Å. O3 and O4 have 1 Mo at 1.70 Å and 1 K at 2.62 to 2.76 Å. O5 has 4 Mo (2 at 2.03, 1 at 2.40 and 1 at 2.42 Å, the nearest two 157° apart). O6 has 3 Mo (1 at 1.93, 1 at 2.07 and 1 at 2.32 Å, the nearest two 106° apart) and 1 K at 2.94 Å. O7 has 1 Mo at 1.68 Å and 2 K at 2.86 and 2.96 Å. The shortest Mo–Mo distance is 3.20 Å and K–Mo 3.83 Å.", "Formation energy: −2.172 eV per atom, from bcc K (space group Im-3m), bcc Mo (space group Im-3m) and O₂ molecules.", "Magnetism: no moments. No lower state came from starting with parallel or opposed spins.", "Band gap (SCAN): 0.74 eV, indirect, from the zone-boundary point k = (0.5, 0.5, 0) to a point near k = (0.01, 0.5, −0.32). The least direct gap is 0.77 eV, at the zone-boundary point k = (0.5, 0.5, 0). Here k is in the reciprocal axes of the conventional cell."]}, "run_times": {"this_calculation": ["The learned potential PET-MAD, first guess at the structure, which DFT may not use (26 atoms): 11 s on 4 vCPUs (Intel Xeon).", "VASP, SCAN single point, 3 runs (26 atoms, 18 k-points, light settings): from 4.4 min to 12 min (spin-polarised) on 4 vCPUs (Intel Xeon), summing to 26 min.", "VASP, SCAN single point (26 atoms, 60 k-points): 4.5 min on 16 vCPUs (AMD EPYC).", "The learned potential PET-OMat, finite-difference Hessian to precondition DFT's relaxation (26 atoms): 13 s on 4 vCPUs (Intel Xeon).", "VASP, SCAN relaxation (26 atoms, 18 k-points, 8 steps): 11 min on 16 vCPUs (AMD EPYC).", "VASP, SCAN single point with band energies (26 atoms, 60 k-points, bands at 171 k-points): 28 min on 16 vCPUs (AMD EPYC).", "Together these used 14 vCPU-hours."]}}